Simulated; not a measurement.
{"formula": "Ca2Pd3Ga4", "space_group": "Fmmm", "property": "electric field gradients and quadrupole couplings", "method": {"name": "r²SCAN", "program": "our DFT code", "known_error": "In our tests on 74 crystals, 83 quadrupole couplings of various elements lay typically 10% from the measured ones, and within 25% four times in five, though small ones can be far off."}, "notes": ["The gradients are for atoms at rest. Vzz is the tensor's principal value of largest size. A coupling is the size of eQVzz/h, for the isotope's tabulated quadrupole moment Q (Stone, IAEA, INDC(NDS)-0833, 2021). A site's number counts its element's sites in the structure's order."], "caution": "Some of these results are doubtful; see the notes after them.", "values": {"sites": {"Ca": {"Vzz_1e21_V_per_m2": -1.64, "asymmetry": 0.38, "isotope": "43Ca", "quadrupole_coupling_size_MHz": 1.62, "highest_NQR_line_MHz": 0.342}, "Pd1": {"Vzz_1e21_V_per_m2": -8.22, "asymmetry": 0.0, "isotope": "105Pd", "quadrupole_coupling_size_MHz": 131, "highest_NQR_line_MHz": 39.3}, "Pd2": {"Vzz_1e21_V_per_m2": -6.39, "asymmetry": 0.57, "isotope": "105Pd", "quadrupole_coupling_size_MHz": 102, "highest_NQR_line_MHz": 29.0}, "Ga": {"Vzz_1e21_V_per_m2": -7.18, "asymmetry": 0.28, "Vzz_axis": "at 35° to its shortest bond (to Pd)", "isotope": "69Ga", "quadrupole_coupling_size_MHz": 29.7, "highest_NQR_line_MHz": 15.0}}}, "structure": {"cell": {"a": 5.539, "b": 9.655, "c": 12.751}, "sites": [["Ca", "8i", 0, 0, 0.3697], ["Pd", "4a", 0, 0, 0], ["Pd", "8e", 0.25, 0.25, 0], ["Ga", "16m", 0, 0.1771, 0.1606]], "relaxed_in": "r²SCAN", "starting_structure": "a calculated one from the Alexandria database"}, "ground_state": {"method": "r²SCAN", "program": "our DFT code", "energy_above_hull_meV_per_atom": 117, "magnetic_order": "none"}, "notes_on_the_results": {"notes": ["By Löwdin's projections, Ga's p orbital along the axis of Vzz holds 0.81 electrons, and the two across it 0.68 each on average. These counts move charge from anions to cations, so they compare only between sites with like neighbours, and to about 0.03 electron. In our tests an imbalance of under 0.2 electron followed the gradient poorly.", "The gradient at Pd1 and Pd2 is what is left of large parts that cancel. In our repeats of gradients over 0.3 × 10²¹ V/m² that passed our other checks, our DFT code's and VASP's sizes differed by over a quarter at 3 of 36 sites of Pd and 12 of 55 of Pt.", "At Ca, Pd1 and Pd2, a coarser mesh of k-points may change the gradient by up to a quarter, or by 0.04 × 10²¹ V/m² where it is small."]}, "run_times": {"this_property": ["Our DFT code, r²SCAN single point with electric field gradients, 2 runs (9 atoms): 29 s (2,700 k-points) and 29 s (1,296 k-points) on 16 vCPUs (Intel Xeon).", "Our DFT code, r²SCAN single point (9 atoms, 500 k-points): 67 s on 4 vCPUs (Intel Xeon).", "Together these used 20 vCPU-minutes."]}}